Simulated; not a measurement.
{"formula": "CsNb4Br11", "space_group": "Pmma", "property": "electric field gradients and quadrupole couplings", "method": {"name": "r²SCAN+rVV10", "program": "dft", "known_error": "In our tests on 74 crystals, 83 quadrupole couplings of various elements lay typically 10% from the measured ones, and within 25% four times in five, though small ones can be far off."}, "notes": ["The gradients are for atoms at rest. Vzz is the tensor's principal value of largest size. A coupling is the size of eQVzz/h, for the isotope's tabulated quadrupole moment Q (Stone, IAEA, INDC(NDS)-0833, 2021). A site's number counts its element's sites in the structure's order."], "caution": "Some of these results are doubtful; see the notes after them.", "structure": {"cell": {"a": 16.961, "b": 7.289, "c": 7.014}, "sites": [["Cs", "2e", 0.25, 0, 0.4954], ["Nb", "4g", 0, 0.2934, 0], ["Nb", "4j", 0.1388, 0.5, 0.8787], ["Br", "2f", 0.25, 0.5, 0.584], ["Br", "4i", 0.0849, 0, 0.1379], ["Br", "4j", 0.0873, 0.5, 0.2224], ["Br", "4k", 0.25, 0.2623, 0.0137], ["Br", "8l", 0.0778, 0.245, 0.6777]], "relaxed_in": "r²SCAN+rVV10", "starting_structure": "a measured one from the Crystallography Open Database"}, "values": {"sites": {"Cs": {"Vzz_1e21_V_per_m2": -1.18, "asymmetry": 0.9, "isotope": "133Cs", "quadrupole_coupling_size_MHz": 0.098, "highest_NQR_line_MHz": 0.019}, "Nb1": {"Vzz_1e21_V_per_m2": -6.87, "asymmetry": 0.9, "isotope": "93Nb", "quadrupole_coupling_size_MHz": 53.1, "highest_NQR_line_MHz": 8.24}, "Nb2": {"Vzz_1e21_V_per_m2": -7.61, "asymmetry": 0.86, "isotope": "93Nb", "quadrupole_coupling_size_MHz": 58.9, "highest_NQR_line_MHz": 9.2}, "Br1": {"Vzz_1e21_V_per_m2": -19.2, "asymmetry": 0.01, "Vzz_axis": "along b", "isotope": "79Br", "quadrupole_coupling_size_MHz": 143, "highest_NQR_line_MHz": 71.7}, "Br2": {"Vzz_1e21_V_per_m2": -23.7, "asymmetry": 0.58, "Vzz_axis": "at 89° to its shortest bond (to Nb)", "isotope": "79Br", "quadrupole_coupling_size_MHz": 177, "highest_NQR_line_MHz": 93.3}, "Br3": {"Vzz_1e21_V_per_m2": 8.59, "asymmetry": 0.08, "Vzz_axis": "at 39° to its shortest bond (to Nb)", "isotope": "79Br", "quadrupole_coupling_size_MHz": 64.1, "highest_NQR_line_MHz": 32.1}, "Br4": {"Vzz_1e21_V_per_m2": -19.7, "asymmetry": 0.12, "Vzz_axis": "at 87° to its shortest bond (to Nb)", "isotope": "79Br", "quadrupole_coupling_size_MHz": 147, "highest_NQR_line_MHz": 73.8}, "Br5": {"Vzz_1e21_V_per_m2": -19.0, "asymmetry": 0.53, "Vzz_axis": "at 88° to its shortest bond (to Nb)", "isotope": "79Br", "quadrupole_coupling_size_MHz": 142, "highest_NQR_line_MHz": 74.1}}}, "ground_state": {"method": "r²SCAN+rVV10", "program": "dft", "energy_above_hull_meV_per_atom": 0, "magnetic_order": "none"}, "notes_on_the_results": {"notes": ["By Löwdin's projections, Br1's p orbital along the axis of Vzz holds 1.88 electrons, and the two across it 1.75 each on average; Br2's p orbital along the axis of Vzz holds 1.93 electrons, and the two across it 1.73 each on average; Br4's p orbital along the axis of Vzz holds 1.89 electrons, and the two across it 1.72 each on average. These counts move charge from anions to cations, so they compare only between sites with like neighbours, and to about 0.03 electron. In our tests such counts followed large changes of a gradient, but not always those of about 10%.", "Where the asymmetry is near 1, Vzz's sign and axis say little.", "The remaining notes are on the crystal's structure and ground state.", "In r²SCAN+rVV10, a gap as narrow as this crystal's is often half the real one, or less."]}, "run_times": {"this_property": ["r²SCAN+rVV10 single point with electric field gradients (32 atoms, 60 k-points): 27 s on 16 vCPUs (AMD EPYC).", "r²SCAN+rVV10 single point (32 atoms, 60 k-points): 29 s on 16 vCPUs (AMD EPYC).", "Together these used 15 vCPU-minutes."]}}